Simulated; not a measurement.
{"formula": "LaRhIrAl5", "space_group": "Imm2", "property": "Bader charges", "method": {"name": "r²SCAN, with Bader's analysis of the density", "program": "our DFT code", "known_error": "In our tests on over 100 crystals, our DFT code's and VASP's mean charges of an element differed by 0.01 e in the median, and by about 0.3 e at most, in perchlorates, where our DFT code's match a calculation with all the electrons."}, "notes": ["Sites are numbered by element in the order of the structure's list, and are given only where an element's atoms differ by 0.05 e or more.", "A Bader charge is not an oxidation state: in a salt it's usually smaller, and in an alloy it also counts how the atoms share the space.", "Our own script averages the atoms' charges, and gives any maximum of the density on a bond between two like atoms of a non-metal or metalloid to those atoms.", "Electrons between the atoms, as in an electride, count as an atom's unless the density has a maximum there.", "The values leave out spin–orbit coupling."], "structure": {"cell": {"a": 4.095, "b": 7.256, "c": 9.908}, "sites": [["La", "2a", 0, 0, 0], ["Rh", "2b", 0, 0.5, 0.237], ["Ir", "2b", 0, 0.5, 0.7603], ["Al", "2b", 0, 0.5, 0.0001], ["Al", "4d", 0, 0.1882, 0.3383], ["Al", "4d", 0, 0.1877, 0.6573]], "relaxed_in": "r²SCAN", "starting_structure": "a calculated one from the Open Quantum Materials Database"}, "values": {"mean_charges_e": {"La": 1.53, "Rh": -4.04, "Ir": -4.58, "Al": 1.42}, "charges_of_unlike_sites_e": {"Al1": 1.54, "Al2": 1.41, "Al3": 1.36}, "mean_basin_volumes_Å3": {"La": 22.7, "Rh": 34.9, "Ir": 38.2, "Al": 10.3}}, "ground_state": {"method": "r²SCAN", "program": "our DFT code", "energy_above_hull_meV_per_atom": 59, "magnetic_order": "none"}, "run_times": {"this_property": ["Our DFT code, r²SCAN single point with Bader charges (8 atoms, 576 k-points): 19 s on 4 vCPUs (AMD EPYC)."]}}